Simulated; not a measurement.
{"formula": "Mg3CdS4", "space_group": "P-43m", "property": "Pockels effect", "method": {"name": "r²SCAN perturbation theory for χ⁽²⁾, the Raman tensors, the Born charges and the vibrations at Γ, in a clamped cell at 0 K and at low optical frequency", "program": "The DFT code, with our own scripts for combining those by Veithen, Gonze and Ghosez's formula", "known_error": "In our tests on ten bulk crystals with gaps over 1.5 eV in r²SCAN, a main entry was typically 16% from the measured one and 0.6 to 1.3 times it, but three or four times off against films of AlN and GaN, and other entries were rougher."}, "notes": ["r is in Voigt's notation, with x, y and z along a, b and c. Symmetry gives the entries that aren't listed, and all change sign in the inverted crystal.", "Each largest value is over all polarisations of the light and directions of the field. The field's sense, which isn't given, is the one that makes r positive, and its parts' signs follow that.", "A field E changes the refractive index n by −n³rE/2.", "A direction in square brackets is a lattice vector's.", "The remaining notes are on the crystal's structure and ground state.", "The gap in r²SCAN is typically 20 to 30% too narrow, by our tests."], "structure": {"cell": {"a": 5.714}, "sites": [["Mg", "3c", 0, 0.5, 0.5], ["Cd", "1a", 0, 0, 0], ["S", "4e", 0.2567, 0.2567, 0.2567]], "relaxed_in": "r²SCAN", "starting_structure": "a calculated one, made by putting other elements into a structure from the Materials Project or the Crystallography Open Database and relaxing it with the learned potential PET-OMat"}, "values": {"largest_r_pm_per_V": 0.94, "largest_n3r_pm_per_V": 7.92, "largest_n3r_over_the_permittivity_along_the_field_pm_per_V": 1.16, "of_the_largest_r": {"light_polarised": "along [111]", "field": "along [111]", "electrons_part_pm_per_V": 0.98, "ions_part_pm_per_V": -0.04, "clamped_permittivity_along_the_field": 6.85, "vibrations_that_give_most": [{"frequency_cm-1": 83, "part_pm_per_V": 0.45, "kinetic_energy": "45% on Cd, 31% on S and 24% on Mg"}, {"frequency_cm-1": 247, "part_pm_per_V": -0.31, "kinetic_energy": "70% on S, 19% on Cd and 11% on Mg"}, {"frequency_cm-1": 332, "part_pm_per_V": -0.1, "kinetic_energy": "83% on Mg and 17% on S"}]}, "r_pm_per_V": {"r41": -0.82}, "electrons_parts_pm_per_V": {"r41": -0.85}, "ions_parts_pm_per_V": {"r41": 0.03}, "refractive_index": 2.033}, "ground_state": {"method": "r²SCAN", "program": "dft", "energy_above_hull_meV_per_atom": 24, "magnetic_order": "none"}, "notes_on_the_results": {"notes": ["The electrons' response keeps r²SCAN's own gap, which is about 3.3 eV on its k-mesh, though a mesh can miss the band edges. The cell is clamped, as above its acoustic resonances, so the part that a piezoelectric strain adds is left out.", "The product n³r is largest for about the same light and field as r.", "The ratio of n³r to the clamped permittivity along the field is largest for about the same light and field as r."]}, "run_times": {"this_property": ["r²SCAN DFPT Raman tensors and χ⁽²⁾ with their ground state (8 atoms, 3×3×3 k-mesh, 5×5×5 k-mesh for the density and further k-points of its own for the field's response): 27 s on 16 vCPUs (AMD EPYC).", "r²SCAN DFPT Γ-point phonons, permittivity and Born charges with their ground state (8 atoms, 54 k-points, further k-points of its own for the field's response): 73 s on 4 vCPUs (AMD EPYC).", "Together these used 12 vCPU-minutes."]}}